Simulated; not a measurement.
{"what": "The least recoil energy that knocks H off a surface, as in sputtering and in the ion step of plasma atomic layer etching", "surface": "a rearranged form of amorphous HfO₂ with F, then modified (added HF: 1 in the cell, or 0.8 per nm²)", "kick": "It's given to the H atom, along the outward normal.", "series": "Other records change the material, its ending, the modifier, its coverage, the kicked atoms or the angle.", "method": "Born–Oppenheimer molecular dynamics in plane-wave PAW DFT, with r²SCAN in VASP, a cutoff of 400 eV and no dipole correction. It has Γ alone, Gaussian smearing of 0.08 eV, whose free energy it follows, and the PAW files F, H, Hf_pv and O.", "search": "The kicked atoms are given one common velocity, and the rest start still, at 0 K. Velocity Verlet moves them on VASP's forces, with no thermostat and a time step that keeps each move under about 0.1 Å. As bonds stretch, the electrons are solved again from spin-polarised starts, and a lower state is taken. A trial near the threshold then goes back to about where that state became the lower. The energy that it still gains is added to the outward motion of the kicked atoms and their ligands. A trial ends once the leading atom has turned back, or has come clear, with whatever it carries, by 2.5 Å more than the covalent radii's sum and at least 4 Å, or by 0.8 Å less once it's over the whole slab and pulled by under 0.2 eV/Å. One that does neither in 1.6 ps or 700 steps, or that nears the slab's next image, counts as not leaving. One that is clear counts as leaving if it has energy to spare. That is its kinetic energy along the normal, less the binding that remains and the numerical drift of the total energy, of which a hot molecule, or one with atoms that weren't kicked, is charged only its rise's share. The binding comes from the slab and the fragment calculated apart, each neutral and as it stands. Kicks are tried until one that takes it off and one that doesn't lie within 6%. That assumes that a stronger kick never does less, which can fail where the atom runs into others or can take them with it. Where that seemed likely, a weaker kick was tried too.", "limits": "This is one site and one direction, and counts only the first flight. What leaves is taken to be neutral, and the electrons stay in their lowest state that was found. Their total spin is free to change, which a real flight may be too quick for, and would then cost more. There are no vibrations, which would spread the threshold, and no spin–orbit coupling, which would lower it for a heavy open-shell atom. It isn't the ion energy at which sputtering begins, since an ion passes on only part of its energy, and that has to be turned outwards.", "check_against_measurements": "Three thresholds in r²SCAN were checked against electron-beam damage. A threshold's largest part is the energy to free an atom, which was checked by 24 elements' cohesive energies, without zero-point or spin–orbit terms. In r²SCAN those are a mean of 0.36 eV (6%) off, and the differences between elements 0.51 eV (25%), of which 94% have the right sign. The three thresholds meet the marks that were set beforehand, and those differences miss theirs, of 20%. Neither check has a surface of this sort, so it's unchecked.", "slab": "Hf₂₈F₉H₇O₅₅, over 119 Å². The slab was cut from a glass that the learned potential PET-MAD-S 1.6 quenched from the melt, and that r²SCAN+rVV10 relaxed to zero stress. Its lower part is held, and carries three split water molecules. That potential placed the water, and annealed the slab, and r²SCAN+rVV10 then chose among several forms. The top's F atoms took the places of the hydroxyls from four split water molecules. This is one patch of 1.2 nm² of one glass, whose sites differ from each other and from other patches'. All that, and any count in its name, describes the surface as it was first made. A further search with nothing added, on learned potentials and then in DFT, found a rearranged form, which is the start here. Its energy against the first, in eV a cell, is -0.29 in r²SCAN+rVV10, -0.28 in RPBE and -0.23 in rev-vdW-DF2. Back bonds broken: 5 Hf–F and 4 Hf–O. New ones: 3 Hf–O and 4 Hf–F. A real surface needn't have this form. The modified layer is the lowest, in r²SCAN+rVV10 in our DFT code, of those that learned potentials proposed after 4,489 trial structures. A plasma leaves a layer that is less ordered, and often thicker. Its lattice is r²SCAN+rVV10's, from our DFT code. Its free atoms were relaxed in r²SCAN in VASP, to a largest force of 0.03 eV/Å.", "threshold_in_r²SCAN": {"eV": 7.75, "between_eV": [7.544, 7.959], "found": "as the middle of those two kicks, to within 2.7%", "the_H_leaves_just_above_it_as": "H", "ratio_to_the_frozen_removal_energy": 1.42}, "the_kicked_atoms": {"about": "In r²SCAN, before the kick. Bonds are judged by distance, up to 1.25 times the covalent radii's sum, but none is counted between a compound's cations, and only one for an H on a non-metal. Bader's charges scatter by about 0.1 e between like atoms.", "kicked_mass_Da": 1.0, "depth_of_the_H_under_the_highest_atom_Å": 2.64, "bonds_to_the_rest_Å": {"H–O": [0.97]}, "Bader_charges_e": {"the_kicked_H": 0.66, "mean_of_the_atoms_that_hold_it": {"O": -1.31}}, "the_slab's_gap_on_these_k_points_eV": 4.28}, "frozen_removal_energy": {"about": "The energy to take the kicked atoms far away with every atom frozen, theirs and the slab's, as single points on the r²SCAN structure. The slab and the free atoms are each neutral, and each the lowest that a few starting spins led to. The other methods start from r²SCAN's electronic states, and only rVV10 has long-range dispersion. Nothing relaxes, so it's more than a desorption energy.", "eV": {"r²SCAN": 5.47, "r²SCAN+rVV10": 5.51, "PBEsol": 5.56, "RPBE": 5.11, "HSE06": 5.52}, "the_methods": "agree that it costs energy", "spread_eV": 0.45, "spread_%_of_r²SCAN's": 8.2, "moments_in_r²SCAN_μB": {"free H": 1, "the slab that is left": 1.0}}, "trials_in_r²SCAN": [{"kick_eV": 7.544, "outcome": "the H turned back", "after_fs": 27, "steps_calculated": 75, "highest_rise_Å": 3.19, "gained_by_changes_of_spin_state_eV": 0.02, "drift_of_the_total_energy_%_of_the_kick": 1.2}, {"kick_eV": 7.959, "outcome": "H leaves", "after_fs": 32, "steps_calculated": 84, "highest_rise_Å": 4.67, "kinetic_energy_along_the_normal_eV": 0.24, "binding_that_remains_eV": 0.02, "spare_eV": 0.16, "gained_by_changes_of_spin_state_eV": 0.04, "drift_of_the_total_energy_%_of_the_kick": 0.8}], "the_slowest_flight_that_left": {"about": "In r²SCAN, after the kick of 7.959 eV. The rise, the kinetic energy and the pull are along the normal, for the centre of mass of the kicked atoms with any ligands that hung on them, less any that have broken away. Their moment is that within the PAW spheres, which hold only part of it.", "columns": ["fs", "rise_Å", "kinetic_energy_eV", "the_cell's_potential_energy_eV", "pull_back_eV_per_Å", "moment_μB"], "rows": [[1.39, 0.54, 7.71, 0.24, 1.56, 0.0], [2.85, 1.07, 5.98, 1.76, 4.48, 0.0], [4.53, 1.58, 3.66, 3.56, 4.27, 0.0], [6.55, 2.04, 2.1, 4.63, 2.24, 0.22], [9.23, 2.52, 1.36, 5.1, 1.07, 0.24], [12.5, 3.0, 0.93, 5.34, 0.82, 0.2], [16.8, 3.5, 0.52, 5.53, 0.77, 0.21], [23.24, 4.03, 0.27, 5.85, 0.14, 0.33], [29.98, 4.5, 0.25, 6.04, 0.02, 0.38]], "hardest_pull_eV_per_Å": 4.69, "at_a_rise_of_Å": 1.25, "as_H_comes_clear": {"angle_from_the_normal_deg": 68, "kinetic_energy_of_its_sideways_motion_eV": 1.55, "kinetic_energy_of_the_slab_eV": 0.19, "largest_move_of_an_atom_of_the_slab_Å": 0.28}}, "least_energy_of_a_particle_that_could_give_the_kick": {"about": "By the kinematics of one elastic head-on collision, from the r²SCAN threshold. They hold only for one direct hit from behind the atom, as by an electron that has crossed a thin foil, and aren't thresholds for a plasma's ions.", "an_ion_eV": {"He": 12.1, "Ne": 42.8, "Ar": 80.7, "Kr": 165.0, "Xe": 256.0}, "an_electron_keV": 3.55}, "tests_of_the_method": {"The frozen removal energy in r²SCAN on a shifted 2×2 mesh": {"eV": 5.47, "difference_eV": 0.0, "difference_%": 0.0}}, "structure": {"about": "In Å, with atoms counted from 0.", "cell": [[11.045, 0.0, 0.0], [-0.301, 10.819, 0.0], [0.0, 0.0, 26.7]], "symbols": ["O", "O", "O", "Hf", "Hf", "O", "O", "O", "Hf", "O", "Hf", "Hf", "O", "O", "O", "O", "O", "Hf", "O", "Hf", "Hf", "O", "O", "O", "O", "O", "O", "Hf", "O", "O", "Hf", "O", "Hf", "Hf", "O", "Hf", "O", "O", "O", "Hf", "O", "H", "H", "O", "H", "H", "O", "H", "H", "O", "Hf", "O", "O", "O", "O", "O", "Hf", "Hf", "O", "O", "Hf", "O", "O", "Hf", "O", "O", "O", "O", "Hf", "O", "Hf", "O", "Hf", "O", "O", "O", "O", "Hf", "Hf", "Hf", "Hf", "O", "O", "O", "Hf", "O", "O", "Hf", "O", "F", "F", "F", "F", "F", "F", "F", "F", "F", "H"], "positions": [[4.261, 1.958, 4.916], [9.528, 8.735, 4.066], [10.165, 4.413, 4.75], [1.026, 4.792, 4.981], [-0.088, 9.996, 4.558], [4.146, 7.474, 2.655], [6.901, 8.256, 4.61], [1.971, 3.436, 3.627], [3.057, 7.979, 4.209], [5.046, 4.194, 6.951], [2.333, 1.742, 4.914], [5.618, 2.347, 6.356], [9.872, 0.572, 5.287], [7.57, 2.533, 5.751], [1.544, 9.102, 3.87], [0.983, 5.385, 6.872], [2.018, 6.307, 4.3], [8.725, 8.243, 5.782], [9.403, 6.454, 6.39], [8.717, 4.309, 6.109], [5.617, 9.168, 6.042], [10.53, 9.066, 6.431], [4.279, 2.08, 8.061], [5.564, 0.263, 6.567], [1.72, 0.124, 5.932], [3.958, 7.954, 6.117], [6.887, 7.56, 6.973], [8.797, 1.012, 6.78], [7.66, 9.826, 6.836], [9.74, 2.813, 7.216], [-0.152, 6.857, 7.828], [7.726, 4.499, 7.956], [0.732, 10.249, 7.7], [0.517, 3.438, 7.92], [1.548, 3.061, 6.13], [6.206, 5.764, 7.69], [1.466, 8.172, 7.661], [6.846, 1.814, 8.203], [5.192, 9.052, 8.168], [3.387, 7.977, 8.179], [6.962, 5.309, 5.578], [6.879, 6.044, 4.958], [6.892, 8.544, 3.691], [1.034, 0.885, 3.479], [0.503, 1.544, 3.021], [2.618, 3.776, 3.006], [4.565, 9.685, 4.312], [4.377, 10.627, 4.22], [3.936, 6.808, 2.0], [4.202, 6.121, 8.353], [4.12, 3.982, 8.889], [9.339, 8.112, 8.732], [10.037, 0.154, 8.229], [10.322, 5.047, 8.618], [5.934, 4.495, 9.711], [2.813, 10.215, 8.582], [5.157, 0.306, 8.606], [7.335, 8.738, 8.74], [1.01, 1.483, 8.347], [3.943, 2.923, 10.865], [7.531, 3.066, 9.541], [-0.006, 3.152, 10.202], [0.293, 6.949, 9.961], [4.264, 4.975, 12.886], [6.725, 6.906, 9.4], [0.485, 9.859, 9.846], [4.523, 0.189, 10.545], [6.662, 10.527, 9.443], [10.835, 1.038, 10.002], [8.389, 4.355, 10.862], [10.218, 5.174, 10.592], [8.9, 1.673, 10.142], [2.348, 10.276, 10.719], [2.148, 3.97, 9.115], [6.599, 1.952, 10.994], [7.865, 8.94, 10.776], [2.895, 8.064, 10.156], [9.88, 8.537, 10.704], [7.071, 5.926, 11.055], [7.911, 0.172, 11.108], [4.932, 1.588, 11.971], [1.652, 1.284, 11.035], [9.615, 10.538, 11.389], [0.757, 5.085, 11.765], [1.899, 3.436, 11.089], [8.953, 6.696, 11.255], [3.184, 5.345, 11.119], [1.876, 6.91, 11.448], [5.48, 6.697, 12.182], [2.156, 8.958, 12.248], [4.841, 2.921, 13.493], [3.491, 0.41, 12.741], [6.535, 0.125, 12.653], [0.036, 7.882, 12.254], [2.577, 3.701, 13.059], [2.866, 6.578, 13.231], [4.56, 5.383, 14.705], [6.227, 4.52, 12.393], [5.083, 7.569, 12.065]], "held_atoms": [0, 1, 2, 3, 4, 5, 6, 7, 8, 9, 10, 11, 12, 13, 14, 15, 16, 17, 18, 19, 20, 21, 22, 23, 24, 25, 26, 27, 28, 29, 30, 31, 32, 33, 34, 35, 36, 37, 38, 39, 40, 41, 42, 43, 44, 45, 46, 47, 48], "kicked_atoms": [98], "direction_of_the_kick": [0, 0, 1], "moves_of_over_0.2_Å_by_the_end_of_the_trial_at_7.959_eV": {"O 88": [-0.02, 0.01, 0.28], "F 96": [0.12, 0.07, 0.17], "H 98": [0.34, -4.68, 4.67]}}, "run_times": ["r²SCAN relaxation in VASP (99 atoms): 730 s on 16 vCPUs (AMD EPYC).", "single point in VASP (r²SCAN), 5 runs (98 to 99 atoms): 147 to 1,888 s each on 16 vCPUs (AMD EPYC, Intel Xeon).", "single points of a free atom or molecule in VASP, in several spin states (r²SCAN) (1 atoms): 19 s on 16 vCPUs (Intel Xeon).", "a leg of a r²SCAN trajectory in VASP, 8 runs (99 atoms): 2,805 to 11,282 s each on 16 vCPUs (AMD EPYC, Intel Xeon).", "single points in VASP (r²SCAN, r²SCAN+rVV10, PBEsol, RPBE), 2 runs (98 to 99 atoms): 459 to 1,179 s each on 16 vCPUs (AMD EPYC).", "single points of a free atom or molecule in VASP, in several spin states (r²SCAN, r²SCAN+rVV10, PBEsol, RPBE) (1 atoms): 44 s on 16 vCPUs (Intel Xeon).", "r²SCAN single point in VASP, with Bader's charges by critic2 (99 atoms): 288 s on 16 vCPUs (AMD EPYC).", "single points in VASP (r²SCAN, HSE06), 2 runs (98 to 99 atoms): 783 to 2,599 s each on 16 vCPUs (AMD EPYC).", "single points of a free atom or molecule in VASP, in several spin states (r²SCAN, HSE06) (1 atoms): 64 s on 16 vCPUs (AMD EPYC)."]}